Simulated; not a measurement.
{"formula": "CoPd2", "space_group": "I4/mmm", "property": "magnetic ground state among collinear orders", "method": {"name": "r²SCAN", "program": "dft", "known_error": "On metals of V to Ni other than oxides and halides in our tests, it told rightly whether a magnet has a net moment or is an antiferromagnet in 82 of 96, made strong magnets' net moments 14% too large on average, and gave moments to 13 of 22 that have no magnetic order. Its competing phases and elements may have used one too. Put on one zero, their energies agreed within 0.13 meV per atom in nine of ten, but about one magnetic run in fifty ended in another state."}, "notes": ["The moments are spins alone, and a site's is that within a sphere whose radius is about 0.4 of its atom's shortest bond.", "Moments that are too large can reverse the polarisation's sign, as they do in iron.", "In our tests r²SCAN made most magnetic metals' net moments too large, a few by over half. A weak moment can be several times too large, and even a large one may not be real."], "caution": "Some of these results are doubtful; see the notes after them.", "structure": {"cell": {"a": 2.705, "c": 11.303}, "sites": [["Co", "2a", 0, 0, 0], ["Pd", "4e", 0, 0, 0.3421]], "relaxed_in": "r²SCAN", "starting_structure": "a calculated one from the Alexandria database"}, "values": {"magnetic_order": "ferromagnetic", "kind_of_order_is_decided_in_this_method": true, "net_moment_μB_per_formula_unit": 2.72, "magnetisation_T": 0.77, "site_moments_μB": {"Co": 2.25, "Pd": 0.31}, "spin_polarisation_at_fermi_level_percent": -61, "list_of_orders": [{"order": "parallel spins", "energy_meV_per_magnetic_atom": 0}, {"order": "spins opposed in none of the Co–Co pairs at 2.71 Å and half at 5.97 Å", "energy_meV_per_magnetic_atom": 28}, {"order": "spins opposed in none of the Co–Co pairs at 2.71 Å and all at 5.97 Å", "energy_meV_per_magnetic_atom": 53}, {"order": "spins opposed in half of the Co–Co pairs at 2.71 Å and 1/4 at 5.97 Å", "energy_meV_per_magnetic_atom": 127}, {"order": "spins opposed in all of the Co–Co pairs at 2.71 Å and half at 5.97 Å", "energy_meV_per_magnetic_atom": 149}]}, "ground_state": {"method": "r²SCAN", "program": "dft", "energy_above_hull_meV_per_atom": 0}, "notes_on_the_results": {"notes": ["By their coarse meshes of k-points, the list's energies can be several meV off.", "The polarisation is averaged over about 0.1 eV, and is negative since it favours the minority spin.", "This is the lowest state found from nine collinear starts. The list's distances and energies, per Co, are from rougher runs with fewer k-points, on the structure relaxed from parallel spins. With the two compared states relaxed and with the full k-points, the best other state of short period lies 51 meV per Co higher. An order that turns over less often, as with two layers up and two down, lies closer to parallel spins, at +28 meV per Co in the rougher runs, but isn't counted as the best other state. The list leaves out further states, from +131 up."]}}